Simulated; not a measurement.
{"formula": "Ni2FePdO6", "space_group": "R3", "property": "surface energy and work function", "of": {"face": "(0 1 -1 2)", "terminations": ["2 O, with NiPd at 0.41 Å beneath it as cut", "2 O, with NiFe at 0.36 Å beneath it as cut"]}, "method": {"name": "r²SCAN on a slab", "program": "dft", "known_error": "In our r²SCAN tests on four faces of Fe and Ni, work functions were 0.25 to 1.0 eV too low, and Fe's mean surface energy matched measurement; other magnets' are untested."}, "notes": ["The slab was started in the crystal's magnetic order, and no other was tried at the face.", "The surface stress is rough: in our test on one face of a metal, it went from 0.8 to 1.9 N/m with the mesh and the thickness.", "The moments are sizes, for each element's outermost atoms, however deep those lie. Each is within a sphere whose radius is about 0.4 of its atom's shortest bond, so a change in that bond at the face changes the value by that alone.", "The cut breaks 7.4 Ni–O (1.94 to 1.98 Å), 3.7 Fe–O (1.91 Å) and 3.7 Pd–O (2.01 Å) bonds per nm², for the two new faces together.", "The slab's two sides differ, so its energy and stress are their means, and any pair of numbers is in the order of the terminations.", "In r²SCAN+U (U = 2.4 eV on Ni and 2.5 eV on Fe) the crystal is a metal. Here it's relaxed and cut without the U, which our slabs keep only for closed shells, or for magnets with a clear gap. The slab's d or f electrons may still have settled in other orbitals than the crystal's, which isn't checked directly.", "The slab's atoms weren't shaken in DFT, so any distortion that orders the orbitals at the face may have been missed. In our tests with a U on six faces whose ions have a choice of orbitals, shaking lowered two surface energies, by 12 and 23%.", "The slab is bare and stoichiometric. A learned potential (PET-OMat) chose its cut and starting positions, from which r²SCAN relaxed it, with its middle held. A reconstruction may have been missed, and no other thickness was tried.", "The remaining notes are on the crystal's structure and ground state.", "Without a U, r²SCAN can turn an insulating oxide or halide with moments into a metal.", "r²SCAN can give a metal moments that are too large, or that the real one lacks, and can choose the wrong order."], "caution": "The crystal's structure or ground state is in some doubt; see the notes after the results.", "values": {"mean_surface_energy_J_per_m2": 1.08, "work_function_eV": [5.65, 5.74], "mean_tensile_surface_stress_averaged_over_directions_N_per_m": 1.8, "outer_atoms_move_out_from_slab_middle_A": [{"O": -0.18}, {"O": 0.01}], "moment_within_spheres_of_topmost_atoms_μB": [{"Ni": 1.31, "Fe": 3.06}, {"Ni": 1.51, "Fe": 2.91}], "their_moment_within_spheres_in_the_crystal_μB": [{"Ni": 1.55, "Fe": 3.31}, {"Ni": 1.59, "Fe": 3.31}]}, "structure": {"cell": {"a": 5.002, "c": 13.613}, "sites": [["Ni", "3a", 0, 0, 0], ["Ni", "3a", 0, 0, 0.2919], ["Fe", "3a", 0, 0, 0.4934], ["Pd", "3a", 0, 0, 0.7993], ["O", "9b", -0.0023, 0.2987, 0.3951], ["O", "9b", 0.0274, 0.6788, 0.5602]], "relaxed_in": "r²SCAN", "starting_structure": "a calculated one, made by putting other elements into a structure from the Materials Project or the Crystallography Open Database and relaxing it with the learned potential PET-OMat", "slab": {"atoms": 30, "thickness_A": 11.0, "surface_cell": {"a": 5.0, "b": 5.38, "gamma": 90.0}}}, "ground_state": {"method": "r²SCAN", "program": "dft", "energy_above_hull_meV_per_atom": 40, "magnetic_order": "ferrimagnetic"}, "notes_on_the_results": {"notes": ["The remaining notes are on the crystal's structure and ground state.", "The Fe ions lie on a symmetry axis and, by a rough count from the net moment, may have their d level partly filled, and no run started from a Jahn–Teller distortion that alternates from ion to ion. So r²SCAN could have missed a gap that needs such a distortion, or an order of the orbitals or charges."]}, "run_times": {"this_property": ["The learned potential PET-OMat, first guess at the structure, which DFT may not use (10 atoms): 6 s on 4 vCPUs (Intel Xeon).", "The learned potential PET-OMat, screening and relaxations of candidate slabs, 3 runs (at most 96 atoms): from 73 s (1 face) to 2.6 min (14 faces) on 16 vCPUs (AMD EPYC), summing to 5.2 min.", "r²SCAN relaxation in a fixed cell, 3 runs (30 atoms, spin-polarised, cell with vacuum): from 67 s (64 k-points, 5 steps) to 5.5 min (56 k-points, 8 steps) on 16 vCPUs (Intel Xeon), summing to 10 min.", "r²SCAN single point, 6 runs (spin-polarised): from 85 s (10 atoms, 2,178 k-points) to 4.9 min (30 atoms, 121 k-points, cell with vacuum) on 16 vCPUs, summing to 20 min.", "Together these used 9.3 vCPU-hours.", "These runs were for 3 cuts of its faces together."]}}